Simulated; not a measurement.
{"formula": "BaAuVTe3", "space_group": "P2_1/m", "property": "electric field gradients and quadrupole couplings", "method": {"name": "r²SCAN+rVV10", "program": "dft", "known_error": "These runs use the DFT code's usual PAW data, as the ground state did."}, "notes": ["The gradients are for atoms at rest. Vzz is the tensor's principal value of largest size. A coupling is the size of eQVzz/h, for the isotope's tabulated quadrupole moment Q (Stone, IAEA, INDC(NDS)-0833, 2021). A site's number counts its element's sites in the structure's order.", "Spin–orbit coupling is left out, which can move the gradients at and beside Au and Te. In our tests it moved some heavy elements' by next to nothing, and Bi's in Bi₂Se₃ by over half.", "The gradients are those of the magnetic state, whose order, uneven filling of the orbitals or slight distortion can give a site a gradient or an asymmetry that the structure's symmetry forbids. Where it makes a site's atoms differ, the largest is given. An NQR line leaves out the hyperfine field of that order, which would split it.", "The remaining notes are on the crystal's structure and ground state.", "r²SCAN+rVV10 can give a metal moments that are too large, or that the real one lacks, and can choose the wrong order."], "caution": "Some of these results are doubtful; see the notes after them.", "values": {"sites": {"Ba": {"Vzz_1e21_V_per_m2": 3.01, "asymmetry": 0.7, "isotope": "137Ba", "quadrupole_coupling_size_MHz": 17.2, "highest_NQR_line_MHz": 9.28}, "Au": {"Vzz_1e21_V_per_m2": -15.8, "asymmetry": 0.31, "Vzz_axis": "along b", "isotope": "197Au", "quadrupole_coupling_size_MHz": 209, "highest_NQR_line_MHz": 106}, "V": {"Vzz_1e21_V_per_m2": -3.85, "asymmetry": 0.43, "isotope": "51V", "quadrupole_coupling_size_MHz": 4.85, "highest_NQR_line_MHz": 1.02}, "Te1": {"Vzz_1e21_V_per_m2": 12.5, "asymmetry": 0.52}, "Te2": {"Vzz_1e21_V_per_m2": -3.13, "asymmetry": 0.23}, "Te3": {"Vzz_1e21_V_per_m2": -36.3, "asymmetry": 0.13}}}, "structure": {"cell": {"a": 8.595, "b": 4.345, "c": 9.796, "beta": 104.35}, "sites": [["Ba", "2e", 0.2035, 0.25, 0.2429], ["Au", "2e", 0.0938, 0.25, 0.5547], ["V", "2e", 0.6782, 0.25, 0.1449], ["Te", "2e", 0.114, 0.25, 0.865], ["Te", "2e", 0.538, 0.25, 0.8581], ["Te", "2e", 0.719, 0.25, 0.4424]], "relaxed_in": "r²SCAN+rVV10", "starting_structure": "a calculated one from the Open Quantum Materials Database"}, "ground_state": {"method": "r²SCAN+rVV10", "program": "dft", "energy_above_hull_meV_per_atom": 93, "magnetic_order": "ferromagnetic", "kind_of_order_is_decided_in_this_method": false}, "notes_on_the_results": {"notes": ["By Löwdin's projections in the DFT code, Au's d orbitals hold 9.70 electrons, and dxy + dx²−y² − (dxz + dyz)/2 − dz² is +0.06, with z along the axis of Vzz. These counts move charge from anions to cations, so they compare only between sites with like neighbours, and to about 0.03 electron. A positive imbalance makes Vzz more positive, but uneven p orbitals, which aren't counted, often outweigh it.", "The gradient at Au is less sure than the known error says. Those of linear gold(I) were 11 to 38% too small, and those of square-planar gold(III) up to 1.9 mm/s off, most of all where the measured one is near zero.", "At Ba, V, Te1, Te2 and Te3, a coarser mesh of k-points may change the gradient by up to a quarter, or by 0.04 × 10²¹ V/m² where it is small.", "The remaining notes are on the crystal's structure and ground state.", "The crystal's relaxation moved far from the starting structure.", "The magnetic order is undecided, since the lowest states are too close to rank with confidence."]}, "run_times": {"this_property": ["r²SCAN+rVV10 single point with electric field gradients (12 atoms, 540 k-points, spin-polarised): 1.8 min on 16 vCPUs (Intel Xeon).", "r²SCAN+rVV10 single point with electric field gradients on a coarser k-mesh as a check (12 atoms, 240 k-points, spin-polarised): 69 s on 16 vCPUs (Intel Xeon).", "r²SCAN+rVV10 single point (12 atoms, 280 k-points, spin-polarised): 1.7 min on 16 vCPUs (AMD EPYC).", "Together these used 74 vCPU-minutes."]}}